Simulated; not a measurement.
{"formula": "La3Au3Ga", "space_group": "C2/m", "property": "electric field gradients and quadrupole couplings", "method": {"name": "r²SCAN", "program": "dft", "known_error": "These runs use's own PAW data, which differ from the ground state's."}, "notes": ["The gradients are for atoms at rest. Vzz is the tensor's principal value of largest size. A coupling is the size of eQVzz/h, for the isotope's tabulated quadrupole moment Q (Stone, IAEA, INDC(NDS)-0833, 2021). A site's number counts its element's sites in the structure's order.", "Spin–orbit coupling is left out, which can move the gradients at and beside Au. In our tests it moved some heavy elements' by next to nothing, and Bi's in Bi₂Se₃ by over half.", "At La1, La2, La3 and Ga, a coarser mesh of k-points may change the gradient by up to a quarter, or by 0.04 × 10²¹ V/m² where it is small."], "caution": "Some of these results are doubtful; see the notes after them.", "values": {"sites": {"La1": {"Vzz_1e21_V_per_m2": 7.21, "asymmetry": 0.5, "isotope": "139La", "quadrupole_coupling_size_MHz": 35.9, "highest_NQR_line_MHz": 7.49}, "La2": {"Vzz_1e21_V_per_m2": 6.82, "asymmetry": 0.08, "isotope": "139La", "quadrupole_coupling_size_MHz": 34.0, "highest_NQR_line_MHz": 7.28}, "La3": {"Vzz_1e21_V_per_m2": 7.15, "asymmetry": 0.9, "isotope": "139La", "quadrupole_coupling_size_MHz": 35.6, "highest_NQR_line_MHz": 6.97}, "Au1": {"Vzz_1e21_V_per_m2": 23.6, "asymmetry": 0.35, "Vzz_axis": "at 86° to its shortest bond (to Ga)", "isotope": "197Au", "quadrupole_coupling_size_MHz": 313, "highest_NQR_line_MHz": 159}, "Au2": {"Vzz_1e21_V_per_m2": 10.1, "asymmetry": 0.77, "Vzz_axis": "along b", "isotope": "197Au", "quadrupole_coupling_size_MHz": 134, "highest_NQR_line_MHz": 73.5}, "Au3": {"Vzz_1e21_V_per_m2": -18.8, "asymmetry": 0.41, "Vzz_axis": "at 14° to its shortest bond (to Ga)", "isotope": "197Au", "quadrupole_coupling_size_MHz": 249, "highest_NQR_line_MHz": 128}, "Ga": {"Vzz_1e21_V_per_m2": 5.93, "asymmetry": 0.33, "isotope": "69Ga", "quadrupole_coupling_size_MHz": 24.5, "highest_NQR_line_MHz": 12.5}}}, "structure": {"cell": {"a": 11.213, "b": 4.393, "c": 15.73, "beta": 109.75}, "sites": [["La", "4i", 0.0387, 0, 0.3934], ["La", "4i", 0.0964, 0, 0.9197], ["La", "4i", 0.248, 0, 0.2342], ["Au", "4i", 0.3628, 0, 0.4521], ["Au", "4i", 0.3763, 0, 0.9227], ["Au", "4i", 0.4689, 0, 0.7643], ["Ga", "4i", 0.2574, 0, 0.6069]], "relaxed_in": "r²SCAN", "starting_structure": "a calculated one from the Alexandria database"}, "ground_state": {"method": "r²SCAN", "program": "dft", "energy_above_hull_meV_per_atom": 62, "magnetic_order": "none"}, "notes_on_the_results": {"notes": ["By Löwdin's projections in the DFT code, Au1's d orbitals hold 9.53 electrons, and dxy + dx²−y² − (dxz + dyz)/2 − dz² is −0.02, with z along the axis of Vzz; Au2's d orbitals hold 9.59 electrons, and dxy + dx²−y² − (dxz + dyz)/2 − dz² is 0.00, with z along the axis of Vzz; Au3's d orbitals hold 9.56 electrons, and dxy + dx²−y² − (dxz + dyz)/2 − dz² is +0.01, with z along the axis of Vzz. These counts move charge from anions to cations, so they compare only between sites with like neighbours, and to about 0.03 electron. A positive imbalance makes Vzz more positive, but uneven p orbitals, which aren't counted, often outweigh it.", "The gradient at Au1, Au2 and Au3 is less sure than the known error says. Those of linear gold(I) were 11 to 38% too small, and those of square-planar gold(III) up to 1.9 mm/s off, most of all where the measured one is near zero.", "Where the asymmetry is near 1, Vzz's sign and axis say little."]}, "run_times": {"this_property": ["r²SCAN single point with electric field gradients (14 atoms, 540 k-points): 1.8 min on 16 vCPUs (Intel Xeon).", "r²SCAN single point with electric field gradients on a coarser k-mesh as a check (14 atoms, 288 k-points): 85 s on 4 vCPUs (Intel Xeon).", "r²SCAN single point (14 atoms, 288 k-points): 27 s on 16 vCPUs (AMD EPYC).", "Together these used 42 vCPU-minutes."]}}